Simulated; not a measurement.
{"formula": "CaY12Co6", "space_group": "Im-3", "property": "Bader charges", "method": {"name": "r²SCAN, with Bader's analysis of an all-electron density by linearised augmented plane waves (LAPW), on the structure that was relaxed by PAW", "program": "The DFT code, after a first analysis in the DFT code", "known_error": "LAPW is used since a first analysis by PAW showed a very flat density between the atoms. There a small change of the density can create, remove or multiply the electrons outside the atoms, and the DFT code warns that even a small error or strain can change an atom's charge by over 1 e. We give no figure for LAPW's own error, and these values are for one functional, one volume and one k-mesh, and for its default basis. A larger basis can still change or remove a faint maximum."}, "notes": ["A Bader charge is not an oxidation state: in a salt it's usually smaller, and in an alloy it also counts how the atoms share the space.", "Our own script averages the atoms' charges, and gives any maximum of the density on a bond between two like atoms of a non-metal or metalloid to those atoms.", "Electrons between the atoms, as in an electride, count as an atom's unless the density has a maximum there.", "The remaining notes are on the crystal's structure and ground state.", "r²SCAN puts the magnetic metals Cr, Fe and Co too low in energy beside many of their compounds, so one that has been made can seem unstable, most of all where that element is among its competing phases.", "r²SCAN can give a metal moments that are too large, or that the real one lacks, and can choose the wrong order."], "values": {"mean_charges_e": {"Ca": 0.89, "Y": 0.93, "Co": -1.92}, "mean_basin_volumes_Å3": {"Ca": 20.4, "Y": 24.8, "Co": 27.6}, "electrons_outside_the_atoms_per_formula_unit": 0.52}, "structure": {"cell": {"a": 9.928}, "sites": [["Ca", "2a", 0, 0, 0], ["Y", "24g", 0, 0.1931, 0.3132], ["Co", "12e", 0.1099, 0, 0.5]], "relaxed_in": "r²SCAN", "starting_structure": "a calculated one from the Alexandria database"}, "ground_state": {"method": "r²SCAN", "program": "dft", "energy_above_hull_meV_per_atom": 63, "magnetic_order": "ferrimagnetic"}, "notes_on_the_results": {"notes": ["The density has maxima away from the nuclei, whose 0.52 electrons per formula unit belong to no atom.", "Those maxima are faint: on the way to a nearby nucleus the density falls by at most 0.01%. The charges of a formula unit's atoms add up to the electrons outside the atoms, and so depend on them too.", "A run by PAW on the same build, with a cutoff of 700 eV, has 0.51 electrons per formula unit outside the atoms, and the same charges within 0.01 e.", "The LAPW run was spin-polarised, and its cell of 19 atoms ended with an absolute magnetisation of 12.11 μB, for the first analysis's 11.85."]}, "run_times": {"this_property": ["r²SCAN single point with Bader charges (19 atoms, 6×6×6 k-mesh, spin-polarised): 55 s on 16 vCPUs (Intel Xeon).", "r²SCAN all-electron LAPW single point with Bader charges (19 atoms, 6×6×6 k-mesh, spin-polarised): 9.4 min on 16 vCPUs (Intel Xeon).", "r²SCAN single point with Bader charges (19 atoms, 6×6×6 k-mesh, spin-polarised, 700 eV cutoff): 1.9 min on 4 vCPUs (Intel Xeon).", "Together these used 2.9 vCPU-hours."]}}